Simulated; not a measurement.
{"formula": "Ti2Mn2Ir2GaGe", "space_group": "P-4m2", "property": "relaxed structure and formation energy", "method": {"name": "r²SCAN", "program": "dft", "known_error": "On magnetic metals in our tests, it missed measured formation enthalpies by 0.08 eV per atom and volumes by 2% on average. Its competing phases and elements may have used any of our builds. Put on one zero, their energies agreed within 0.13 meV per atom in nine of ten, but about one magnetic run in fifty ended in another state."}, "notes": ["A learned potential took the relaxation's first steps, and DFT finished it. No distortion of lower symmetry was looked for, except any that an order of spins or orbitals brings, so the crystal may be unstable against one.", "The values with spin–orbit coupling rest on a further run, with no atom moved and the spins started along c. All the others leave it out.", "The hull is built from a list of measured and predicted phases of these elements, in the same method. Most of those were relaxed by a learned potential and then loosely by DFT, which in a few left the potential's cell as it was.", "In our tests the cohesive energies of 22 transition metals missed by 0.4 eV per atom on average, and a compound carries its elements' errors in proportion.", "The states at the Fermi level are averaged over about 0.1 eV.", "A label such as Ti1 counts that element's sites, in the structure's order.", "Our list of phases has no other structure of this formula, so none was compared.", "r²SCAN can give a metal moments that are too large, or that the real one lacks, and can choose the wrong order."], "values": {"formation_energy_eV_per_atom": -0.557, "energy_above_hull_meV_per_atom": 120, "cohesive_energy_eV_per_atom": 5.16, "band_gap_eV": 0.0, "states_at_fermi_level_per_eV_per_atom": 0.68, "unenhanced_sommerfeld_coefficient_mJ_per_K2_per_mol_of_atoms": 1.6, "density_g_per_cm3": 10.58, "volume_Å3_per_atom": 14.37, "magnetic_order": "antiferromagnetic", "kind_of_order_is_decided_in_this_method": true, "net_moment_μB_per_formula_unit": 0.0, "formation_energy_with_spin_orbit_eV_per_atom": -0.551, "band_gap_with_spin_orbit_eV": 0.0, "states_at_fermi_level_with_spin_orbit_per_eV_per_atom": 0.69, "dimensions_of_bonding": 3, "is_polar": false, "nearest_neighbours_Å": {"Ir–Ge": 2.66, "Ti–Ir": 2.66, "Ti–Mn": 2.66, "Mn–Ga": 2.67}, "neighbours": {"Ti1": "4 Mn at 2.67 Å, 4 Ir at 2.67 Å and 4 Ga at 2.94 Å", "Ti2": "4 Ir at 2.66 Å, 4 Mn at 2.66 Å and 4 Ge at 2.94 Å", "Mn": "4 Ti (2 at 2.66 and 2 at 2.67 Å), 2 Ge at 2.66 Å, 2 Ga at 2.67 Å and 4 Ir at 2.94 Å", "Ir": "4 Ti (2 at 2.66 and 2 at 2.67 Å), 2 Ge at 2.66 Å, 2 Ga at 2.67 Å and 4 Mn at 2.94 Å", "Ga": "4 Mn at 2.67 Å, 4 Ir at 2.67 Å and 4 Ti at 2.94 Å", "Ge": "4 Ir at 2.66 Å, 4 Mn at 2.66 Å and 4 Ti at 2.94 Å"}, "lowest_mixture_of_other_formulas": [{"formula": "TiMnGe", "space_group": "P-62m", "share_of_atoms": 0.375, "formation_energy_eV_per_atom": -0.582, "structure_is_from": "the Materials Project"}, {"formula": "Ir2TiGa", "space_group": "I4/mmm", "share_of_atoms": 0.333, "formation_energy_eV_per_atom": -0.874, "structure_is_from": "OQMD"}, {"formula": "Mn3Ir", "space_group": "Pm-3m", "share_of_atoms": 0.167, "formation_energy_eV_per_atom": -0.363, "structure_is_by_analogy": true}, {"formula": "TiIrGa", "space_group": "P-62m", "share_of_atoms": 0.125, "formation_energy_eV_per_atom": -0.865, "structure_is_from": "Alexandria"}], "energy_above_that_mixture_meV_per_atom": 120}, "structure": {"cell": {"a": 4.163, "c": 6.631}, "sites": [["Ti", "1a", 0, 0, 0], ["Ti", "1c", 0.5, 0.5, 0.5], ["Mn", "2g", 0, 0.5, 0.251], ["Ir", "2g", 0, 0.5, 0.7487], ["Ga", "1b", 0.5, 0.5, 0], ["Ge", "1d", 0, 0, 0.5]], "relaxed_in": "r²SCAN", "before_relaxation": {"source": "a calculated one from the Open Quantum Materials Database", "space_group": "P-4m2", "cell": {"a": 4.255, "c": 6.016}, "sites": [["Ti", "1a", 0, 0, 0], ["Ti", "1c", 0.5, 0.5, 0.5], ["Mn", "2g", 0, 0.5, 0.2514], ["Ir", "2g", 0, 0.5, 0.7495], ["Ga", "1b", 0.5, 0.5, 0], ["Ge", "1d", 0, 0, 0.5]]}}, "notes_on_the_results": {"notes": ["The formation energy is relative to ω-Ti (lower in r²SCAN than its usual form), antiferromagnetic δ-Mn (lower in r²SCAN than its usual form), fcc Ir, α-Ga and diamond Ge."]}, "run_times": {"relaxation_and_ground_state": ["The learned potential PET-OMat, first guess at the structure, which DFT may not use (8 atoms): 7 s on 4 vCPUs (AMD EPYC).", "r²SCAN single point, 7 runs (8 atoms, spin-polarised): from 34 s (96 k-points) to 82 s (392 k-points, light settings) on 4 vCPUs (AMD EPYC), summing to 7.7 min.", "r²SCAN relaxation, 7 runs (spin-polarised): from 14 s (8 atoms, 384 k-points, 3 steps) to 1.9 min (32 atoms, 72 k-points, 13 steps) on 16 vCPUs (AMD EPYC), summing to 4.7 min.", "r²SCAN single point, 15 runs (spin-polarised): from 22 s (8 atoms, 384 k-points, light settings) to 61 s (8 atoms, 720 k-points) on 4 vCPUs (AMD EPYC), summing to 8.5 min.", "r²SCAN single point, 10 runs (spin-polarised): from 15 s (16 atoms, 200 k-points, light settings) to 55 s (32 atoms, 200 k-points) on 16 vCPUs (AMD EPYC), summing to 4.4 min.", "r²SCAN single point with band energies (8 atoms, 720 k-points, bands at 318 k-points, spin-polarised): 30 s on 16 vCPUs (AMD EPYC).", "r²SCAN single point with density of states (8 atoms, 245 k-points, 1,960-point k-mesh for the density of states, spin-polarised): 21 s on 16 vCPUs (AMD EPYC).", "r²SCAN+SOC single point with density of states (8 atoms, 245 k-points, 1,960-point k-mesh for the density of states): 42 s on 16 vCPUs (AMD EPYC).", "Together these used 3.9 vCPU-hours."]}}